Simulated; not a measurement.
{"formula": "AgB2PO6", "space_group": "C2/c", "property": "phonon spectrum", "method": {"name": "harmonic phonons by finite displacements in r²SCAN+rVV10", "program": "Our DFT code for the forces and phonopy 4.13 for the interpolation, with our own scripts for the force constants and sums", "known_error": "In our tests of r²SCAN, 11 of 136 crystals with a measured structure had an imaginary mode, and in 7 crystals whose lowest mode was at 20i to 73i cm⁻¹, VASP's lay within 9 cm⁻¹ of it."}, "notes": ["The LO–TO splitting is from Born charges and ε∞ found by perturbation theory in our DFT code with r²SCAN.", "The optical frequencies at Γ are without the shift of the longitudinal modes.", "The zone's boundary is listed only where a wave doubles the cell.", "The dispersion's lines are in the reciprocal axes of the conventional cell, and run from Γ up to the wave that doubles the primitive cell. A point with * is interpolated, which is least sure for the lowest branches, and can make a real mode imaginary. At ζ = 0 the longitudinal modes have their shift for that direction. On a superlattice under 10 Å across, a low mode with * can be off by half or more, as one was in our test of HfVGe. Here the interpolation may well make the lowest modes too soft.", "Wavevectors q are in the reciprocal axes of the conventional cell.", "The remaining notes are on the crystal's structure and ground state.", "r²SCAN+rVV10 puts Cu's and Ag's filled d levels too high, so such a compound's gap is typically 0.8 to 1.5 eV too narrow, and can close."], "caution": "Some of these results are doubtful; see the notes after them.", "structure": {"cell": {"a": 9.995, "b": 10.351, "c": 4.627, "beta": 111.7}, "sites": [["Ag", "4e", 0, 0.0742, 0.25], ["B", "8f", 0.191, 0.4533, 0.0667], ["P", "4e", 0, 0.7258, 0.25], ["O", "8f", 0.0792, 0.3698, 0.032], ["O", "8f", 0.1097, 0.199, 0.6701], ["O", "8f", 0.2416, 0.4727, 0.8293]], "relaxed_in": "r²SCAN+rVV10", "starting_structure": "a calculated one from the Alexandria database"}, "values": {"has_imaginary_modes": null, "highest_frequency_cm-1": 1456, "optical_frequencies_at_gamma_cm-1": [40, 56, 66, 84, 91, 96, 104, 110, 116, 129, 137, 165, 189, 227, 228, 253, 256, 311, 332, 350, 381, 387, 388, 407, 426, 437, 458, 491, 531, 548, 549, 557, 571, 605, 609, 616, 628, 652, 676, 814, 851, 933, 952, 1063, 1088, 1091, 1126, 1179, 1191, 1249, 1250, 1285, 1289, 1318, 1336, 1347, 1383], "highest_longitudinal_frequency_at_gamma_cm-1": 1456, "frequencies_at_zone_boundary_cm-1": {"q = (1, 0, 1/2)": [15, 15, 63, 63, 82, 82, 96, 96, 126, 126, 156, 156, 172, 172, 200, 200, 223, 223, 309, 309, 344, 344, 365, 365, 390, 390, 407, 407, 478, 478, 502, 502, 530, 530, 570, 570, 618, 618, 638, 638, 728, 728, 774, 774, 962, 962, 976, 976, 1071, 1071, 1193, 1193, 1281, 1281, 1319, 1319, 1399, 1399, 1407, 1407], "q = (1, 0, 0)": [17, 46, 46, 48, 66, 82, 82, 90, 108, 108, 113, 139, 157, 163, 164, 173, 230, 243, 248, 260, 314, 342, 351, 386, 387, 389, 410, 412, 440, 448, 471, 515, 548, 559, 576, 577, 616, 618, 632, 641, 674, 674, 812, 850, 933, 954, 1067, 1082, 1112, 1149, 1184, 1191, 1251, 1252, 1288, 1292, 1327, 1329, 1407, 1416], "q = (0, 0, 1/2)": [20, 20, 58, 58, 70, 70, 94, 94, 127, 127, 147, 147, 171, 171, 215, 215, 236, 236, 294, 294, 357, 357, 370, 370, 388, 388, 400, 400, 478, 478, 496, 496, 530, 530, 561, 561, 625, 625, 640, 640, 733, 733, 778, 778, 960, 960, 976, 976, 1072, 1072, 1200, 1200, 1276, 1276, 1315, 1315, 1390, 1390, 1419, 1419], "q = (1/2, 1/2, 1/2)": [21, 27, 56, 61, 63, 78, 94, 97, 123, 128, 147, 157, 170, 172, 215, 217, 219, 226, 300, 309, 346, 356, 361, 371, 388, 389, 400, 407, 476, 480, 499, 501, 528, 532, 557, 573, 618, 623, 639, 639, 729, 732, 776, 776, 960, 963, 975, 976, 1065, 1078, 1196, 1197, 1276, 1279, 1315, 1321, 1392, 1394, 1412, 1419], "q = (1/2, 1/2, 0)": [40, 40, 46, 55, 59, 70, 83, 83, 102, 112, 117, 122, 124, 153, 162, 186, 234, 243, 245, 256, 313, 335, 351, 383, 388, 391, 416, 418, 431, 455, 486, 528, 549, 555, 561, 574, 607, 616, 630, 639, 661, 688, 813, 851, 932, 953, 1081, 1085, 1109, 1123, 1190, 1194, 1250, 1251, 1288, 1289, 1334, 1347, 1356, 1440]}, "dispersion_cm-1": {"(ζ, 0, 0)": {"ζ = 0": [0, 0, 0, 40, 66, 66, 84, 91, 96, 104, 110, 119, 129, 137, 165, 194, 228, 230, 253, 256, 311, 332, 350, 385, 387, 388, 407, 426, 437, 463, 491, 531, 548, 549, 557, 571, 605, 616, 628, 633, 652, 719, 814, 851, 933, 954, 1063, 1088, 1091, 1126, 1191, 1199, 1250, 1251, 1285, 1289, 1336, 1347, 1383, 1414], "ζ = 1/2*": [24, 29, 45, 54, 70, 76, 82, 90, 97, 99, 112, 120, 142, 149, 162, 188, 225, 234, 253, 260, 311, 338, 348, 384, 387, 388, 410, 418, 440, 456, 478, 526, 548, 558, 560, 576, 609, 615, 632, 634, 659, 702, 813, 851, 933, 954, 1061, 1094, 1114, 1115, 1188, 1198, 1251, 1251, 1287, 1290, 1330, 1338, 1403, 1409], "ζ = 1": [17, 46, 46, 48, 66, 82, 82, 90, 108, 108, 113, 139, 157, 163, 164, 173, 230, 243, 248, 260, 314, 342, 351, 386, 387, 389, 410, 412, 440, 448, 471, 515, 548, 559, 576, 577, 616, 618, 632, 641, 674, 674, 812, 850, 933, 954, 1067, 1082, 1112, 1149, 1184, 1191, 1251, 1252, 1288, 1292, 1327, 1329, 1407, 1416]}, "(0, ζ, 0)": {"ζ = 0": [0, 0, 0, 40, 56, 67, 84, 96, 103, 104, 110, 116, 129, 137, 165, 189, 227, 228, 253, 256, 316, 332, 350, 381, 388, 389, 422, 426, 437, 458, 497, 531, 547, 549, 558, 571, 609, 616, 628, 651, 652, 676, 814, 851, 933, 952, 1088, 1091, 1091, 1177, 1179, 1191, 1249, 1250, 1285, 1290, 1318, 1336, 1347, 1456], "ζ = 1/2*": [31, 35, 48, 57, 57, 70, 81, 86, 100, 114, 117, 118, 138, 155, 161, 181, 238, 242, 244, 255, 316, 335, 351, 385, 385, 392, 417, 418, 435, 454, 486, 521, 549, 556, 565, 573, 614, 618, 629, 645, 662, 676, 813, 849, 933, 954, 1078, 1085, 1101, 1165, 1180, 1192, 1250, 1251, 1289, 1289, 1316, 1339, 1370, 1443], "ζ = 1": [17, 46, 46, 48, 66, 82, 82, 90, 108, 108, 113, 139, 157, 163, 164, 173, 230, 243, 248, 260, 314, 342, 351, 386, 387, 389, 410, 412, 440, 448, 471, 515, 548, 559, 576, 577, 616, 618, 632, 641, 674, 674, 812, 850, 933, 954, 1067, 1082, 1112, 1149, 1184, 1191, 1251, 1252, 1288, 1292, 1327, 1329, 1407, 1416]}, "(0, 0, ζ)": {"ζ = 0": [0, 0, 0, 40, 58, 67, 84, 91, 96, 104, 110, 118, 129, 137, 165, 192, 228, 232, 253, 256, 311, 332, 350, 387, 388, 388, 407, 426, 437, 467, 491, 531, 549, 549, 557, 571, 605, 610, 616, 628, 652, 701, 814, 851, 933, 975, 1063, 1088, 1091, 1126, 1180, 1191, 1250, 1285, 1289, 1295, 1336, 1347, 1383, 1421], "ζ = 1/4*": [18, 38, 49, 54, 59, 82, 84, 94, 106, 118, 131, 141, 159, 163, 213, 213, 240, 247, 278, 285, 305, 334, 354, 367, 390, 400, 403, 404, 433, 463, 488, 524, 526, 549, 561, 584, 610, 623, 626, 649, 662, 711, 797, 842, 933, 969, 1028, 1037, 1076, 1083, 1190, 1196, 1273, 1279, 1318, 1320, 1342, 1373, 1395, 1421], "ζ = 1/2": [20, 20, 58, 58, 70, 70, 94, 94, 127, 127, 147, 147, 171, 171, 215, 215, 236, 236, 294, 294, 357, 357, 370, 370, 388, 388, 400, 400, 478, 478, 496, 496, 530, 530, 561, 561, 625, 625, 640, 640, 733, 733, 778, 778, 960, 960, 976, 976, 1072, 1072, 1200, 1200, 1276, 1276, 1315, 1315, 1390, 1390, 1419, 1419]}}, "density_of_states": {"bin_width_cm-1": 100, "percent_of_modes": [13, 12, 8, 11, 8, 8, 9, 3, 2, 4, 5, 4, 4, 7, 2], "percent_imaginary": 0.1}, "mean_frequency_cm-1": null, "zero_point_energy_meV_per_atom": null, "vibrational_entropy_J_per_K_mol_atoms": null, "isochoric_heat_capacity_J_per_K_mol_atoms": null}, "ground_state": {"method": "r²SCAN+rVV10", "program": "our DFT code", "energy_above_hull_meV_per_atom": 105, "magnetic_order": "none"}, "notes_on_the_results": {"notes": ["The force constants are from frozen waves at 6 distinct wavevectors, on a superlattice that is at least 9 Å across. One more wave was calculated, where the interpolation was imaginary.", "It isn't settled whether any mode is imaginary. The lowest calculated mode is 5i cm⁻¹ at q = (2/5, 0, −2/5). That mode's stiffness is within the calculation's noise of zero. It has 81% of its kinetic energy on Ag and 13% on O. Ag moves furthest.", "The sums over the modes don't count as values, since they need every mode to be real, which is in doubt. With every imaginary mode taken as a real one of the same size, the sums over the zone give a mean frequency of 577 cm⁻¹, a zero-point energy of 107.3 meV per atom, and at 298 K an entropy of 17.2 and a heat capacity of 14.7 J/(K·mol of atoms). The lowest gap in the spectrum runs from 585 to 605 cm⁻¹."]}, "run_times": {"this_property": ["Our DFT code, r²SCAN+rVV10 single point, 157 runs: from 6 s (20 atoms, 96 k-points) to 61 s (100 atoms, 16 k-points) on 16 vCPUs, summing to 47 min.", "Our DFT code, r²SCAN+rVV10 single point (20 atoms, 80 k-points): 11 s on 4 vCPUs (AMD EPYC).", "Our DFT code, r²SCAN DFPT permittivity and Born charges with their ground state (20 atoms, 81 k-points, further k-points of its own for the field's response): 14 s on 16 vCPUs (AMD EPYC).", "phonopy, phonon spectrum and thermal properties from given force constants (20 atoms): 8 s on 4 vCPUs (AMD EPYC).", "phonopy, phonon density of states from given force constants (20 atoms): 4 s on 4 vCPUs (AMD EPYC).", "phonopy, phonon dispersion from given force constants (20 atoms): 2 s on 4 vCPUs (AMD EPYC).", "Together these used 13 vCPU-hours."]}}